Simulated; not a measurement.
{"formula": "Na2SrGeS4", "space_group": "R3c", "property": "refractive index and optical absorption", "method": {"name": "r²SCAN by independent particles, moved to HSE06's gap, without excitons, local fields, phonons or spin–orbit coupling", "program": "dft", "known_error": "In our tests on 54 crystals with direct gaps over 1.2 eV, it missed the refractive index measured below the gap by 3% on average, while Abbe numbers were about a quarter too high, and absorption near the edge was often only half the measured."}, "notes": ["The onsets share the error of HSE06's gap. In our tests on 150 semiconductors to which it gave 1 to 4 eV, HSE06 missed the measured gap by 0.3 eV on average, and was up to about 1 eV too narrow in ionic ones.", "The remaining notes are on the crystal's structure and ground state.", "The gap in r²SCAN is typically 20 to 30% too narrow, by our tests."], "values": {"refractive_index_at_long_wavelengths": 2.07, "electronic_permittivity": 4.29, "refractive_index_at_589_nm": 2.14, "refractive_index_at_589_nm_by_polarisation": {"across c": 2.13, "along c": 2.17}, "birefringence_at_long_wavelengths": 0.031, "birefringence_at_589_nm": 0.035, "abbe_number": 20, "onset_of_direct_absorption_at_1_per_μm_eV": 3.95, "onset_above_band_gap_eV": 0.13, "onset_of_direct_absorption_at_10_per_μm_eV": 4.31, "direct_absorption_at_589_nm_per_μm": 0, "efficiency_of_an_ideal_solar_cell_0.5_μm_thick_by_direct_absorption_percent": 0.1}, "structure": {"cell": {"a": 23.673, "c": 6.948}, "sites": [["Na", "18b", 0.0064, 0.4648, 0], ["Na", "18b", 0.0673, 0.358, 0.8134], ["Sr", "18b", 0.145, 0.0103, 0.2739], ["Ge", "18b", -0.0003, 0.191, 0.7778], ["S", "18b", 0.002, 0.2532, 0.5322], ["S", "18b", 0.0082, 0.1064, 0.6821], ["S", "18b", 0.0741, 0.2534, 0.9915], ["S", "18b", 0.1852, 0.4258, 0.6112]], "relaxed_in": "r²SCAN", "starting_structure": "a measured one from the Crystallography Open Database"}, "measured": ["The measured optical gap is 3.8 eV, at an unstated temperature, from the absorption edge, taken here to be of the form with space group R3c (Wu et al., 2019).", "A measured optical gap includes the effect of vibrations, which usually narrow it, by as much as 1 eV in the widest gaps. The exciton's binding lowers it too, and only some calculations include that. It can lie above a calculated one where the gap is indirect or forbidden, or where it is read from a Tauc plot, which depends on the kind of transition that is assumed."], "ground_state": {"method": "r²SCAN", "program": "dft", "energy_above_hull_meV_per_atom": 0, "magnetic_order": "none"}, "notes_on_the_results": {"notes": ["Every transition is moved up by 0.64 eV, which makes the least direct gap 3.82 eV, as in HSE06. That is also its band gap.", "The transition across r²SCAN's least direct gap, at Γ, is weak: its Kane energy 2|p|²/m is 0.14 eV, as a mean over polarisations (0.00 across c and 0.41 along c). The first transition at that point whose mean Kane energy is 1 eV or more lies 0.13 eV higher.", "The polarisations' onsets lie close together: their spread, from where one reaches 1 per μm to where all do, is 0.07 eV.", "Up to 11 eV, the mean ε₂, smoothed by 0.1 eV, has peaks of 2.4 at 5.0 eV and 9.3 at 7.2 eV."]}, "run_times": {"this_property": ["HSE06 single point with band energies (48 atoms, 5 k-points, bands at 5 k-points): 67 s on 32 vCPUs (AMD EPYC).", "r²SCAN single point with independent-particle optics, 2 runs (48 atoms, 16 k-points): 77 s (1 k-point for the optics, 122 empty bands) and 1.9 h (236 empty bands, k·p interpolation between the k-points) on 16 vCPUs (Intel Xeon).", "Together these used 32 vCPU-hours."]}}